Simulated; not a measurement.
{"formula": "LaCoRu2B2", "space_group": "Cmmm", "property": "magnetocrystalline anisotropy and orbital moments", "method": {"name": "r²SCAN with spin–orbit coupling, in the projected form, by second variation, summed by tetrahedra", "program": "dft", "known_error": "On 20 ferromagnetic metals in our tests, given their measured structures and orders, it had the measured easy direction for 16 and the anisotropy constant within a factor of two for 10, but another order can reverse its sign. r²SCAN has no unique form for spins that can tilt. On 60 random magnets with small cells, in the DFT code but with smearing, older PAW data and coarser k-meshes, the spin–orbit part in its multicollinear form, which we trust less, differed from the projected form's by a median of 21%, and had the other sign for 6. In the projected form, second variation came within 10% of self-consistent runs for 56 of the 58 of those that had both."}, "notes": ["The anisotropy is for 0 K, and includes the dipolar energy. We haven't tested the orbital moments against measurements.", "The remaining notes are on the crystal's structure and ground state.", "r²SCAN puts the magnetic metals Cr, Fe and Co too low in energy beside many of their compounds, so one that has been made can seem unstable, most of all where that element is among its competing phases.", "r²SCAN can give a metal moments that are too large, or that the real one lacks, and can choose the wrong order."], "values": {"anisotropy_constant_MJ_per_m3": 0.071, "anisotropy_energy_meV_per_magnetic_atom": 0.034, "easy_axis": "[1 −0.85 0]", "hard_axis": "[1 0.43 0]", "direction_is_clear_of_the_k_point_error": true, "orbital_moments_μB": {"spins along [1 −0.85 0]": {"Co": 0.036, "Ru": 0.004}, "spins along c": {"Co": 0.035, "Ru": 0.008}}}, "structure": {"cell": {"a": 5.59, "b": 9.177, "c": 3.008}, "sites": [["La", "2a", 0, 0, 0], ["Co", "2c", 0.5, 0, 0.5], ["Ru", "4f", 0.25, 0.25, 0.5], ["B", "4i", 0, 0.3396, 0]], "relaxed_in": "r²SCAN", "starting_structure": "a calculated one, made by putting other elements into a structure from the Materials Project or the Crystallography Open Database and relaxing it with the learned potential PET-OMat"}, "ground_state": {"method": "r²SCAN", "program": "dft", "energy_above_hull_meV_per_atom": 99, "magnetic_order": "antiferromagnetic"}, "notes_on_the_results": {"notes": ["In the calculated order, spins are parallel out to 3.01 Å, and opposed in half of the Co–Co pairs at 5.37 Å and in all at 5.59 Å. The real crystal's pattern can be another.", "Spin–orbit coupling is added to the collinear state by second variation. In r²SCAN the spin moments within atomic spheres are Co ±0.74; Ru ±0.06 and 0.00 μB.", "The easiest direction is [1 −0.85 0]. Spins along c cost 0.0343 meV per magnetic atom more, and along [1 0.43 0], the hardest, 0.1401. The barrier between the first two is K = 0.071 MJ/m³, to within about 0.023 from the k-points and how they are summed. The order has less symmetry than the crystal, and this is for the domain whose spins are reversed by the shortest step along [1 −1 0] and kept by that along [110].", "In meV per magnetic atom, the energy along c less that along [1 −0.85 0] is made of +0.0154 from spin–orbit coupling in second variation with smearing, +0.0210 from removing the smearing and −0.0021 from the dipolar fields between the atoms (without a sample's shape). Half the change in each element's spin–orbit energy is La +0.0061, Co −0.0157, Ru +0.0252, B +0.0000. That splits what two elements cause together equally between them, and would add up to the first part if second order were exact. The shares leave out what removing the smearing adds, so they are at best a rough guide to which element causes the anisotropy.", "Orbital moments are means over a site's atoms, projected on orthogonalised (Löwdin) atomic orbitals, in second variation, and positive where parallel to the atom's spin.", "The dipolar part is summed over the spin density of the run without spin–orbit coupling. It leaves out each atom's field on itself, taking an atom to be all the points that lie nearest to it. With touching spheres as the atoms, it would be −0.0018 meV per magnetic atom, in place of −0.0021.", "In its projected form, r²SCAN sees the spin density only along the direction that is being tested, so a tilt of the spins away from that direction has no exchange field.", "The finest k-mesh has 2,016 points. The directions' energies are summed on it by tetrahedra, which have no smearing but converge more slowly with the k-mesh. The density, the spin and orbital moments and the elements' shares have a Gaussian smearing of 0.1 eV. The PAW data and the cutoff, of 561 eV, are the defaults of the DFT code."]}, "run_times": {"this_property": ["r²SCAN single point (12 atoms, 252 k-points, spin-polarised): 60 s on 4 vCPUs (Intel Xeon).", "NumPy and SciPy, dipolar sum over the spin density: 7 s on 4 vCPUs (Intel Xeon).", "r²SCAN single point with force-theorem magnetic anisotropy, continued from the converged state (12 atoms, 252 k-points, 2,016-point k-mesh for the non-self-consistent bands, spin-polarised): 9.9 min on 4 vCPUs (Intel Xeon).", "Together these used 44 vCPU-minutes."]}}